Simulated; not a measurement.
{"film": "amorphous Ga–Zn oxide (Ga:Zn = 1:1)", "defect": "one added F", "series": "Added F atoms in amorphous Ga–Zn oxide (Ga:Zn = 1:1), from site to site", "method": "Plane-wave PAW DFT in our DFT code, at the one k-point (¼, ¼, ¼) and at the film's own fixed lattice. r²SCAN found the structures, with the middle of a smooth cutoff at 330 eV in the searches and then at 540 eV. HSE06, DD-PBE0 and HISS are single points at those structures, at 510 eV. DD-PBE0 has 1/ε∞ = 0.306 of exact exchange, by the film's calculated ε∞, and HISS is a double range-separated hybrid. An even number of electrons was relaxed without spin, and then tested for a lower magnetic state in r²SCAN, but not in the hybrids. \"HSE06, relaxed\" is no single point, but has each structure converged again in HSE06. At each charge DFT relaxed starting structures about the site. Where a first round of those gave a form of the wanted sort, with an even number of electrons, a learned potential proposed more. The lowest form of that sort was taken, which needn't be the lowest in the cell. Where hops were searched, it then settled, step by step, into any lower minimum that it reaches with its charge kept, either over less than 0.2 eV or, if that minimum is no hop away, by a way no higher than its lowest hop. The film wasn't annealed about it. Only the ion F⁻ was searched, between the film's atoms or in the place of an O that it pushes out. The first starts lay within about 3.5 Å of the chosen O, and were followed wherever they relaxed to. A formation energy has the Fermi level at the same method's conduction edge, counts F from ½F₂ at rest, and has Kumagai and Oba's correction for a charge's images. The edges are from a 2×2×2 mesh through Γ. Electrons that spread over more than a quarter of the atoms are the band's, and give no value. Atoms' charges and spins, lengths and harmonic wavenumbers are r²SCAN's, the last with all but the defect's own atoms held. A free energy adds the ideal gases, those atoms' modes and an O₂'s spin states, less the chosen O's three modes for each O of the film that those atoms include or replace, and no other change in the film's vibrations or edges. To see whether the glass itself had relaxed, each of r²SCAN's forms was undone and relaxed, which can miss a gain. A form one hop away wasn't, and may include one. It's the end of a hop that was recorded, and others may end lower. In, Ga and Zn count as bonded to O, F or N within 2.65, 2.35 and 2.5 Å, and to Cl within 0.35 more. Two anions are bonded within 2.1 Å, or 2.3 with Cl. A metal's count of O leaves out an added O₂. Its bond to O is broken or made if it passes that length by 0.15 Å on both sides. Coordinates are in Å from the middle of the defect's anions, or from the O that has most of a lone hole, as are a form's distances to the chosen site and to other forms. The film's change leaves out any atom that is added or taken out, with its bonds.", "film's_making": "The film is modelled by 8 cubic, periodic and stoichiometric cells of 162 atoms, with no surface and no hydrogen of their own. A learned potential cooled each from a melt, at 10 K/ps from 1,900 to 700 K, at no pressure. r²SCAN relaxed the cells to zero pressure, though a cube keeps a shear stress of about 1 GPa, and aged them: it put a vacancy (neutral, and +2) or a proton at each O, or a hydride beside each metal atom, relaxed, undid that and relaxed again, and kept any form that was over 0.04 eV lower with no O–O or metal–metal bond. A wider search can still find lower ones. A sputtered or ALD film isn't made so, and its structure may differ.", "known_errors": "At 30 sites of ten such defects in three compositions, r²SCAN's search was repeated with up to twice the starts and other random shakes. Of their 55 forms, 51 kept their energy within 0.05 eV. The other four differed by 0.3 to 0.5 eV (20 to 35% of r²SCAN's mean gap), two each way, so a search can miss a lower form. In cells four times as large, relaxed again in r²SCAN at the lower cutoff and with no new search, 55 formation energies moved by 0.13 eV, and 39 levels by 0.12 (root mean squares; both about 9% of that gap). Those of charged added O, of two holes and of two trapped electrons moved by up to 0.5. At the same structures, 16 r²SCAN levels differed in VASP by 0.04 eV, and 47 formation energies by 0.08 (root mean squares; 3 and 6% of that gap).", "lab_check": "No energy or level of this defect in an amorphous film was compared with a measurement, so those and their trends with composition are unchecked. In crystals, the enthalpies of making ZnF₂ and GaF₃ from their metals' oxides and F₂, with O₂ given off, were compared with measured ones, at 298 K and with r²SCAN's harmonic modes. HSE06's were 2.5% off (0.05 eV for each F; a root mean square), within our bar of 0.2 eV, r²SCAN's and DD-PBE0's 3%, and HISS's 6%. HSE06's gap of amorphous InGaZnO₄ is 21% under measured ones, and DD-PBE0's and HISS's are 8 to 9% over.", "cell": {"atoms": "Ga36 Zn36 O90", "side_Å": 12.7, "film's_density_g/cm³": 5.17}, "site": "cell 5, site 79, an O that was chosen at random, apart from its cell's others", "cell's_gap_eV": {"r²SCAN": 1.92, "HSE06": 3.17, "DD-PBE0": 4.44, "HISS": 4.1, "HSE06, relaxed": 3.19}, "calculated_static_permittivity_in_the_correction": 10.8, "charges": [{"charge": "−1", "starting_structures": "45", "it_is": "a fluoride ion", "its_anions": [{"atom": "F", "its_metals_(and_how_many_O_each_has)": "Zn at 2.03 Å (4 O), Zn at 2.05 Å (4 O)", "Bader_charge_e": -0.8}], "from_the_chosen_site_Å": 5.52, "film's_change": {"furthest_move": "Zn by 0.79 Å", "move_over_0.5_Å": "1 Zn and 5 O", "bonds_broken": "4 Zn–O", "bonds_made": "3 Zn–O"}, "atoms_within_3.5_Å_xyz": "F 0.00 0.00 0.00; Zn -0.23 0.36 -1.98; Zn 1.91 0.75 -0.12; Ga -1.46 1.88 0.42; O 1.72 -0.36 -1.92; O 0.22 2.39 1.09; O -1.45 1.89 -1.41; O -2.54 0.57 1.09; O 2.12 0.50 1.83; Ga 1.78 -2.07 -1.25; O 1.99 -2.25 0.63; O 0.20 -2.93 -1.14; Zn -1.76 -0.27 2.60; Zn 0.05 -3.09 0.77; O -1.05 -2.17 2.11; O -1.48 -0.88 -2.72; Ga 2.37 -1.26 2.16", "its_own_atoms'_wavenumbers_cm⁻¹": [334, 296, 218], "formation_energy_eV": {"r²SCAN": -3.52, "HSE06": -3.59, "DD-PBE0": -4.2, "HISS": -4.23, "HSE06, relaxed": -3.6}, "of_which_the_images'_correction_in_r²SCAN_eV": 0.14, "to_add_for_a_free_energy_eV": {"against": "1 bar of F₂"}}], "note_on_the_runs": "A run of rough relaxations has up to four, with the time of all and the steps of the longest.", "run_times": ["rough r²SCAN relaxations of a search, in our DFT code, 15 runs (162 to 163 atoms): 54 to 1,111 s each on 4 vCPUs (AMD EPYC, Intel Xeon).", "relaxations with a learned potential, and not DFT (163 atoms): 6 s on one shared H100.", "r²SCAN relaxation and single point, in our DFT code, 3 runs (162 to 163 atoms): 185 to 491 s each on 8 vCPUs (AMD EPYC, Intel Xeon).", "single points in HSE06, DD-PBE0, HISS, with the search for lower states, in our DFT code, 2 runs (162 to 163 atoms): 42 to 45 s each on one H100.", "HSE06 relaxation and single point, in our DFT code, 2 runs (162 to 163 atoms): 22 to 30 s each on one H100.", "r²SCAN force constants by finite differences, in our DFT code, 2 runs (162 to 163 atoms): 149 to 183 s each on 8 vCPUs (AMD EPYC).", "the molecule F₂ in each method, with its modes, in our DFT code (2 atoms): 326 s on 8 vCPUs (Intel Xeon).", "single points in r²SCAN, HSE06, DD-PBE0, HISS, with the search for lower states, in our DFT code (162 atoms): 117 s on one H100.", "single points in HSE06, with the search for lower states, in our DFT code (162 atoms): 39 s on one H100."]}